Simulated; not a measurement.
{"formula": "Li2PbGeS4", "space_group": "I-42m", "property": "relaxed structure and ground state", "method": {"name": "revPBE", "program": "dft", "in_general": "The crystal is relaxed with density functional theory in a plane-wave PAW code, using revPBE, a GGA functional, with spin. DFT starts from a learned potential's guess (PET-MAD or PET-OMat) where that lies near the starting structure, and from the starting structure too where the guess goes far. A few collinear magnetic orders are tried wherever a moment survives, and the relaxation keeps the starting symmetry unless such an order lowers it. All this is at 0 K, for perfectly ordered crystals, without zero-point energy, spin–orbit coupling, a Hubbard U or long-range dispersion forces.", "caveats": ["Spin–orbit coupling, which is left out, may narrow this gap. In our tests on 186 insulators with lead, pooled over methods from PBE and r²SCAN to hybrids and G₀W₀, it took 0.3 eV off the gap in the median, and up to 1.4."]}, "values": {"volume_Å3_per_atom": 22.11, "density_g_per_cm3": 3.96, "formation_energy_eV_per_atom": -0.78, "band_gap_eV": 2.23, "least_direct_gap_eV": 2.3, "magnetic_order": "none"}, "structure": {"cell": {"a": 6.58, "c": 8.172}, "sites": [["Li", "4d", 0, 0.5, 0.25], ["Pb", "2a", 0, 0, 0], ["Ge", "2b", 0, 0, 0.5], ["S", "8i", 0.1974, 0.1974, 0.3412]], "relaxed_in": "revPBE", "starting_structure": "a measured one from the Crystallography Open Database", "before_relaxation": {"space_group": "I-42m", "cell": {"a": 6.522, "c": 7.76}, "sites": [["Li", "4d", 0, 0.5, 0.25], ["Pb", "2a", 0, 0, 0], ["Ge", "2b", 0, 0, 0.5], ["S", "8i", 0.197, 0.197, 0.3376]]}}, "measured": ["Measured at an unlisted temperature: a = 6.522 Å and c = 7.760 Å (Aitken et al., Chemistry of Materials, 2001; COD 4002652). The relaxed volume is 7.2% larger. In the measured cell, the relaxed fractional coordinates put every atom within 0.03 Å of its measured place."], "notes_on_the_results": {"notes": ["Relaxed Li₂PbGeS₄: space group I-42m, 8 atoms in the primitive cell, 22.11 Å³ per atom, 3.96 g/cm³", "Neighbours: Li has 4 S at 2.49 Å [LiS₄, with angles of 95 and 145°]. Pb has 8 S (4 at 3.10 and 4 at 3.34 Å) [PbS₈ triangular dodecahedron]. Ge has 4 S at 2.25 Å [GeS₄ tetrahedron]. S has 1 Ge at 2.25 Å, 2 Li at 2.49 Å and 2 Pb at 3.10 and 3.34 Å. The shortest Li–Pb distance is 3.87 Å and Li–Ge 3.87 Å.", "Formation energy: −0.780 eV per atom, from bcc Li (space group Im-3m), fcc Pb (space group Fm-3m), Ge (space group Fd-3m) and orthorhombic S₈ (space group Fddd).", "Magnetism: no moments survive from a start with parallel spins.", "Band gap (revPBE): 2.23 eV, indirect, from the zone-boundary point k = (0.5, 0, 0.5) to a point near k = (0.29, 0.29, 0.57). The least direct gap is 2.30 eV, at a point near k = (0.68, 0, 0.18). Spin–orbit coupling, which is left out, may narrow this gap. In our tests on 186 insulators with lead, pooled over methods from PBE and r²SCAN to hybrids and G₀W₀, it took 0.3 eV off the gap in the median, and up to 1.4. Here k is in the reciprocal axes of the conventional cell."]}, "run_times": {"this_calculation": ["The learned potential PET-MAD, first guess at the structure, which DFT may not use (8 atoms): 10 s on 4 vCPUs (Intel Xeon).", "revPBE single point (8 atoms, 75 k-points, spin-polarised): 9 s on 4 vCPUs (Intel Xeon).", "revPBE relaxation, 2 runs (8 atoms): 10 s (6×6×6 k-mesh, 3 steps) and 16 s (75 k-points, 8 steps) on 4 vCPUs (AMD EPYC).", "revPBE single point with band energies, 3 runs (8 atoms, 75 k-points): from 4 s (bands at 38 k-points) to 11 s (bands at 60 k-points) on 4 vCPUs, summing to 20 s.", "Together these used 4.3 vCPU-minutes."]}}